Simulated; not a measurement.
{"property": "core-level binding energies and their shifts (XPS)", "surface": "hydroxylated α-Al₂O₃(0001), with 15.3 bridging OH per nm²", "species": "CoCp(CO)2 (dicarbonyl(cyclopentadienyl)cobalt), adsorbed whole. No atom of it is within bonding distance of the surface, and it has no ordinary hydrogen bond.", "structure_from": "r²SCAN+rVV10 in our DFT code relaxed it, after a search with a learned potential. It's the lowest structure found in which the adsorbate stays whole, and its reactions, which may lead lower, weren't searched for. In that functional it lies at -0.83 eV from the clean slab and the free adsorbate.", "series": ["Core levels after adsorption of compounds of Co on hydroxylated α-Al₂O₃(0001), with 15.3 bridging OH per nm², changing the ligands", "Core levels after adsorption of CoCp(CO)2 on hydroxylated crystalline oxides, changing the oxide", "Core levels after adsorption of CoCp(CO)2 on the metals, nitrides and oxides that meet in selective deposition, changing the surface", "Core levels after adsorption of CoCp(CO)2 on α-Al₂O₃(0001), changing how the surface is ended"], "slab": "The slab was cut from the bulk crystal, with 4 Al–O₃–Al layers, of which the lowest is held. Each outer Al was replaced by three H. Its back is bare and relaxed. Here its cell has 49 Al, 86 O, 26 H, Co and 7 C in all, on 1.37 nm², which makes 0.73 of the added species per nm².", "definition": "A binding energy is the energy that takes one electron out of that atom's core shell, with the other electrons relaxed and the nuclei held, as in the main line of an X-ray photoelectron spectrum (XPS). It counts from the clean face's vacuum level, with the substrate's own lines held where they are on the clean face, as spectra are aligned in practice. A measured spectrum counts from the sample's Fermi level, and so lies several eV lower, so it's the distances between the lines here, the substrate's included, that compare with one. A shift is this line less the other, so that a positive one is a higher binding energy. Its initial-state part is the change in the depth of the shell's Kohn–Sham level without a hole, and its final-state part is the rest, which is negative where the hole is better screened. Satellites, multiplets and vibrations are left out.", "method": "Plane-wave PAW DFT in VASP 6.6.1, in r²SCAN, HSE06 and PBEsol, all on that one structure, with a cutoff of 450 eV, real-space projectors, Gaussian smearing of 0.05 eV, the Γ point, and the Coulomb kernel cut off across the vacuum. The PAW files are Al_GW, O, H, Co and C. Each energy is the difference of two self-consistent total energies, with and without the hole (ΔSCF). The hole is spherical and has no spin, and the rest of the core is frozen. The runs have no spin. The electron leaves the slab. Our own classical correction turns the thin slab, with a hole in every cell, into a thick solid with one hole. It treats the hole as a charge in a layered dielectric (after Komsa and Pasquarello, Phys. Rev. Lett. 110, 095505, 2013), whose permittivity is the slab's own answer to a field in r²SCAN. With a hole the bands' fillings are held, with few or no empty bands, so VASP's warnings of too few bands and of their order are expected. The energy is minimised until a step gains under 3 meV, or for at most 16 steps (twice, if those still gain over 30), in PBEsol from the ground state's orbitals, and then in each other functional from the last one's. That aims at the state which grows out of the ground state, though where the hole pulls an empty level down, electrons can drift into it. Charges are Bader's, from critic2, and count the hole's own. They're only a rough guide to a shift, since a hole makes its atom's basin swell, and the border between two atoms of one element moves easily. So a species' gain of Bader electrons overstates what the hole draws from the slab, most of all where its atom is bonded to the surface. A bond here is a distance within about 0.4 Å of the sum of two covalent radii.", "scale": "The calculation gives only differences, so each functional is made to match one measured line of each element, which no shift depends on: Co 2p3/2 at 778.06 eV from the Fermi level in CoTe₂ (as given by Shelke et al., 2025), with HSE06 made to match r²SCAN on CoCp(CO)2 gas instead; O 1s at 539.9 eV in H2O gas (as given by Ozaki et al., 2016); C 1s at 290.84 eV in CH4 gas (as given by Wang and Chong, 2025); Al 2p3/2 at 72.7 eV from the Fermi level in aluminium (as given by Preobrajenski et al., 2021), with HSE06 made to match r²SCAN on AlCl3 gas instead. ", "known_errors": "Our lab check was on OH, water and small molecules on oxides, half of them on TiO₂. r²SCAN missed 14 measured shifts between two lines of one element in one sample by 0.30 eV on average, or 11% of their mean size (HSE06 by 0.31 eV and PBEsol by 0.29 eV), and by 1.1 at most, and had the right sign in 14 of the 14 of 0.2 eV or more. It missed 4 distances between lines of unlike elements by 0.34 eV on average, or 0.16% (HSE06 by 0.26 eV and PBEsol by 0.53 eV), and by 0.5 at most. That met our own marks. It had no case like this one, with such a species on this sort of substrate, so these values' errors may be larger. A transition metal's own line in a compound is less sure: r²SCAN missed 6 measured shifts of Ti, Cr, Fe and Co between gases by 0.45 eV on average, or 18% (HSE06 by 0.30 eV). The scale of Co and Al is set in a metallic crystal, and carries over to other materials less well. On such scales r²SCAN's binding energies of gases were off from measurements by -0.1 to +0.1 eV for Sn, -1.2 to -0.3 eV for Ti, -1.1 to -0.3 eV for Cr, +0.3 to +0.4 eV for Fe and +0.2 to +0.9 eV for Co (at most 0.3%), and no other element was tested. A distance between such a line and another element's has that error too, and shifts between like compounds should be surer. On the molecules by which we chose the PAW files, r²SCAN's shifts differed on average from those of all-electron PySCF, whose whole core relaxes, by 0.04 eV for Co (5%; 2 molecules; 0.17 eV in the final-state part alone), 0.03 eV for O (2%; 8 molecules; 0.05 eV in the final-state part alone), 0.05 eV for C (1%; 10 molecules; 0.03 eV in the final-state part alone) and 0.15 eV for Al (6%; 6 molecules; 0.09 eV in the final-state part alone). In tests on a few insulators and semiconductors, a line moved by 0.03 eV on average and 0.16 at most with the holes twice as far apart, at the same coverage (21 holes, in PBEsol); by 0.03 eV on average and 0.10 at most with a thicker slab (9 holes, in PBEsol); by 0.01 eV on average and 0.08 at most with a finer k-mesh (15 holes, in PBEsol); by 0.03 eV on average and 0.13 at most with a cutoff of 600 eV and exact projectors (9 holes, in r²SCAN). Between our thin slabs of one compound, the distance of the substrate's own lines from each other varies by up to about 0.4 eV (0.7 in SrTiO₃). No shift of a surface species from a free molecule was checked against measurements, and such a one also has the error of the face's vacuum level. The lines are for this coverage, and include the field of the species in the other cells. In three PBEsol tests outside metals, a quarter of the coverage moved a line by 0.14 to 0.37 eV, or 14 to 27% of the species' change to the vacuum level. A line also depends on its structure: bonds 0.02 Å shorter moved one molecule's Hf 4f by 0.22 eV.", "substrate": {"about": "Its own lines are of a hole on one atom near the clean slab's middle, which is only 4 Å under its outermost atoms, moved by their initial-state shifts to the mean of that element's atoms there.", "binding_energy_eV": {"Al 2p3/2": {"r²SCAN": 77.52, "HSE06": 77.42, "PBEsol": 77.28}, "O 1s": {"r²SCAN": 534.24, "HSE06": 534.16, "PBEsol": 534.34}}, "standard_deviation_of_those_atoms'_levels_in_r²SCAN_eV": {"Al": 0.13, "O": 0.04}, "electronic_permittivity_in_the_slab's_middle_in_r²SCAN": 3.1, "change_of_the_vacuum_level_from_the_clean_face's_in_r²SCAN_eV": -0.2}, "lines": [{"line": "Co 2p3/2", "atom": "Co1", "which_is": "Co in CoCp(CO)2 (which has no bond to the surface), bonded to 7 C", "atoms_like_it_with_itself": 1, "bond_lengths_ang": {"C": "1.71 to 2.10"}, "height_over_the_clean_face's_outermost_heavy_atom_ang": 3.3, "binding_energy_eV": {"r²SCAN": 785.77, "HSE06": 785.76, "PBEsol": 785.69}, "shifts": [{"from": "free CoCp(CO)2's Co bonded to 7 C", "eV": {"r²SCAN": -0.7, "HSE06": -0.71, "PBEsol": -0.74}, "initial-state_part_in_r²SCAN_eV": 0.11, "final-state_part_in_r²SCAN_eV": -0.81}], "in_r²SCAN": {"bader_charge_without_and_with_the_hole_e": [0.57, 0.48], "species'_gain_of_bader_electrons_with_the_hole": 0.08, "correction_for_the_hole's_images_already_included_eV": 2.67}}, {"line": "O 1s", "atom": "O2", "which_is": "O in CoCp(CO)2 (which has no bond to the surface), bonded to C", "atoms_like_it_with_itself": 2, "bond_lengths_ang": {"C": [1.15]}, "height_over_the_clean_face's_outermost_heavy_atom_ang": 2.8, "binding_energy_eV": {"r²SCAN": 538.33, "HSE06": 538.39, "PBEsol": 538.34}, "shifts": [{"from": "the substrate's own line", "eV": {"r²SCAN": 4.09, "HSE06": 4.24, "PBEsol": 4.0}, "initial-state_part_in_r²SCAN_eV": 4.0, "final-state_part_in_r²SCAN_eV": 0.09}, {"from": "free CoCp(CO)2's O bonded to C", "eV": {"r²SCAN": -0.7, "HSE06": -0.71, "PBEsol": -0.74}, "initial-state_part_in_r²SCAN_eV": 0.11, "final-state_part_in_r²SCAN_eV": -0.81}], "in_r²SCAN": {"bader_charge_without_and_with_the_hole_e": [-1.16, -0.69], "species'_gain_of_bader_electrons_with_the_hole": 0.08, "correction_for_the_hole's_images_already_included_eV": 2.65}}, {"line": "C 1s", "atom": "C3", "which_is": "C in CoCp(CO)2 (which has no bond to the surface), bonded to H, 2 C and Co", "atoms_like_it_with_itself": 5, "bond_lengths_ang": {"H": [1.08], "C": [1.42, 1.42], "Co": [2.09]}, "height_over_the_clean_face's_outermost_heavy_atom_ang": 5.0, "binding_energy_eV": {"r²SCAN": 290.01, "HSE06": 289.98, "PBEsol": 290.08}, "shifts": [{"from": "free CoCp(CO)2's C bonded to H, 2 C and Co (the one at 290.84 eV in r²SCAN, 1.40, 1.44 and 2.09 Å from its heavy neighbours)", "eV": {"r²SCAN": -0.83, "HSE06": -0.83, "PBEsol": -0.87}, "initial-state_part_in_r²SCAN_eV": -0.08, "final-state_part_in_r²SCAN_eV": -0.75}], "in_r²SCAN": {"bader_charge_without_and_with_the_hole_e": [0.01, -1.25], "species'_gain_of_bader_electrons_with_the_hole": 0.07, "range_of_the_like_atoms'_initial-state_shifts_from_this_one_eV": [-0.19, 0.21], "correction_for_the_hole's_images_already_included_eV": 2.76}}, {"line": "C 1s", "atom": "C4", "which_is": "C in CoCp(CO)2 (which has no bond to the surface), bonded to O and Co", "atoms_like_it_with_itself": 2, "bond_lengths_ang": {"O": [1.15], "Co": [1.71]}, "height_over_the_clean_face's_outermost_heavy_atom_ang": 3.0, "doubt": "Its energy was slow to settle, probably as electrons drifted into a level that the hole pulls down. So every functional's value may include some or all of that transfer, and a measured line may be split, or lie higher. ", "binding_energy_eV": {"r²SCAN": 292.13, "HSE06": 292.51, "PBEsol": 292.13}, "shifts": [{"from": "free CoCp(CO)2's C bonded to O and Co", "eV": {"r²SCAN": -0.7, "HSE06": -0.72, "PBEsol": -0.73}, "initial-state_part_in_r²SCAN_eV": 0.13, "final-state_part_in_r²SCAN_eV": -0.83}], "in_r²SCAN": {"bader_charge_without_and_with_the_hole_e": [0.95, 0.38], "species'_gain_of_bader_electrons_with_the_hole": 0.08, "correction_for_the_hole's_images_already_included_eV": 2.67}}], "agreement_of_the_functionals": {"shifts_whose_sign_they_agree_on": 5, "shifts_whose_sign_they_disagree_on": 0, "their_mean_span": "0.08 eV, or 6% of the shifts' mean size"}, "clean_face's_top_atoms'_binding_energies_in_r²SCAN_eV": ["O bonded to H and 2 Al, 0.0 Å deep: 535.89", "O bonded to 4 Al, 2.2 Å deep: 534.48"], "structure": {"about": "In Å, with z along the outward normal. The atoms with lines are numbered, and the rest of the species and the slab's nearest atoms follow.", "cell_ang": [[12.576, 0.0, 0.0], [-6.288, 10.891, 0.0], [0.0, 0.0, 23.0]], "atoms": ["Co1 0.00 0.00 0.00", "O2 -2.81 0.16 -0.55", "C3 0.88 -0.86 1.69", "C4 0.16 1.67 -0.33", "C 0.64 -1.96 -0.35", "C 1.74 -1.09 -0.47", "C 1.86 -0.38 0.78", "C 0.10 -1.81 0.98", "H 0.25 -2.61 -1.12", "H 2.34 -0.94 -1.36", "H 2.60 0.38 0.99", "H 0.73 -0.53 2.70", "H -0.76 -2.34 1.37", "O 0.23 2.81 -0.53", "C -1.68 0.08 -0.35", "H 0.54 -0.38 -2.51", "O 3.06 -0.29 -3.35", "H 0.22 -2.77 -3.37", "H -3.78 0.96 -2.50", "H -0.18 4.06 -2.50", "O -0.53 -3.39 -3.35", "H -1.76 -1.65 -2.55", "H 2.77 -3.26 -2.56", "H 1.80 1.44 -2.54", "O 0.49 -0.71 -3.41", "H 3.81 0.33 -3.34", "O 2.34 -2.94 -3.36", "H -0.69 1.89 -3.35", "O -0.39 3.93 -3.43", "O -3.98 0.82 -3.43", "H 1.58 -5.15 -2.51", "Al 3.46 -1.81 -4.26", "O -1.44 1.27 -3.36", "H 5.18 -2.04 -2.51", "O 1.43 1.73 -3.38", "O -2.16 -1.38 -3.38", "H -4.28 -1.23 -3.34", "H -2.71 2.99 -2.53", "Al 1.67 0.24 -4.59"]}, "run_times": ["the ground state of a slab in VASP, in PBEsol and then r²SCAN and then HSE06, with its answer to a field (169 atoms): 1,909 s on 16 vCPUs (AMD EPYC).", "a core hole of a slab in VASP, in PBEsol and then r²SCAN and then HSE06, 4 runs (169 atoms): 1,160 to 1,630 s each on 16 vCPUs (AMD EPYC, Intel Xeon)."]}